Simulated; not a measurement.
{"formula": "Mg30MnCrO32", "space_group": "P4/mmm", "property": "refractive index and optical absorption", "method": {"name": "r²SCAN+U by independent particles, moved to HSE06's gap, without excitons, local fields, phonons or spin–orbit coupling", "program": "dft", "known_error": "We have no test on magnets, and in our tests on 54 other crystals with direct gaps over 1.2 eV, it missed the refractive index measured below the gap by 3% on average."}, "notes": ["In a magnet one shift for all transitions is crude, and those within an ion's own shell, which colour many such crystals, are missing.", "The onsets share the error of HSE06's gap. In our tests on 44 magnetic insulators of 3d metals, HSE06 missed the measured gap, mostly an edge of absorption, by 0.7 eV on average, and was usually too wide.", "The remaining notes are on the crystal's structure and ground state.", "In our tests on oxides, the gap in r²SCAN with a U missed measured ones by 0.5 eV on average, and was about as often too wide as too narrow.", "r²SCAN+U can choose the wrong magnetic order, or give one to a crystal that really has none."], "caution": "The crystal's structure or ground state is in some doubt; see the notes after the results.", "structure": {"cell": {"a": 8.416, "c": 8.495}, "sites": [["Mg", "1a", 0, 0, 0], ["Mg", "1c", 0.5, 0.5, 0], ["Mg", "2e", 0, 0.5, 0.5], ["Mg", "2f", 0, 0.5, 0], ["Mg", "4j", 0.25, 0.25, 0], ["Mg", "4k", 0.2505, 0.2505, 0.5], ["Mg", "8s", 0.2512, 0, 0.2488], ["Mg", "8t", 0.2509, 0.5, 0.2478], ["Mn", "1b", 0, 0, 0.5], ["Cr", "1d", 0.5, 0.5, 0.5], ["O", "2g", 0, 0, 0.2436], ["O", "2h", 0.5, 0.5, 0.2343], ["O", "4i", 0, 0.5, 0.25], ["O", "4l", 0.2504, 0, 0], ["O", "4m", 0.2567, 0, 0.5], ["O", "4n", 0.2473, 0.5, 0], ["O", "4o", 0.2507, 0.5, 0.5], ["O", "8r", 0.2499, 0.2499, 0.2506]], "relaxed_in": "r²SCAN+U (U = 1.7 eV on Mn and 1 eV on Cr)", "starting_structure": "a calculated one from the Materials Project"}, "values": {"refractive_index_at_long_wavelengths": 1.7, "electronic_permittivity": 2.9, "refractive_index_at_589_nm": 1.72, "birefringence_at_long_wavelengths": 0.001, "birefringence_at_589_nm": 0.001, "abbe_number": 62, "onset_of_direct_absorption_at_1_per_μm_eV": 4.82, "onset_above_band_gap_eV": 2.1, "onset_of_direct_absorption_at_10_per_μm_eV": 7.02, "direct_absorption_at_589_nm_per_μm": 0, "efficiency_of_an_ideal_solar_cell_0.5_μm_thick_by_direct_absorption_percent": 0.2}, "ground_state": {"method": "r²SCAN+U", "program": "dft", "energy_above_hull_meV_per_atom": 24, "magnetic_order": "ferromagnetic", "kind_of_order_is_decided_in_this_method": false}, "notes_on_the_results": {"notes": ["Every transition is moved up by 1.17 eV, which makes the least direct gap 2.77 eV, as in HSE06. The band gap in HSE06 is 2.72 eV, and without phonons nothing is absorbed between the two. The calculated cell is nearly 32 copies of a smaller one, whose bands it folds together, so the least direct gap here may be an indirect gap of that smaller cell.", "The transition across r²SCAN+U's least direct gap, at R in this cell's folded zone, is forbidden or nearly so: its Kane energy 2|p|²/m is under 0.01 eV. No transition at that point up to 3.0 eV higher has a mean Kane energy of 1 eV.", "Direct absorption that is under 1 per μm, but can still matter in a thick piece, begins at the least direct gap of 2.77 eV.", "Some polarisation reaches 1 per μm at 4.82 eV, and each has done so by 5.68 eV. But they don't all reach it at once until 6.49 eV. By axis, it is first reached at 4.82 eV across c and 5.68 eV along c.", "Sunlight (AM1.5G) offers 3.8 mA/cm² above the band gap of 2.72 eV, of which a film 500 nm thick on a mirror, with no reflection at its front, absorbs 0.1. With only the radiative loss of a perfect absorber with that gap, a film's efficiency would be 0.2%.", "The remaining notes are on the crystal's structure and ground state.", "The lowest calculated mixture of competing phases rests on the fitted energy of Mn, with which that metal's compounds are usually off by 0.1 eV for each of its atoms, and seldom by over 0.3. Alloys and other metal-rich compounds of Mn are left out in r²SCAN+U, and one of them might lower the mixture.", "The magnetic order is undecided, since the lowest states are too close to rank with confidence."]}, "run_times": {"this_property": ["HSE06 single point with band energies (64 atoms, 8 k-points, bands at 3 k-points, spin-polarised): 2.1 min on 32 vCPUs (Intel Xeon).", "r²SCAN+U single point with independent-particle optics (64 atoms, 150 k-points, 425 bands, k·p interpolation between the k-points, spin-polarised): 7.2 min on 16 vCPUs (Intel Xeon).", "r²SCAN+U single point with independent-particle optics (64 atoms, 150 k-points, 1 k-point for the optics, 92 empty bands, spin-polarised): 3.9 min on 16 vCPUs (Intel Xeon).", "Together these used 4.1 vCPU-hours."]}}